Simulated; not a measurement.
{"formula": "Ca4MgSi2N6", "space_group": "Fddd", "property": "point defect", "of": {"defect": "N vacancy", "site": ["N", "16f", 0.125, 0.4852, 0.125]}, "method": {"name": "DD-RSH-CAM supercell at one k-point, with the atoms held where r²SCAN left them after a search in PBEsol, and corrected for its size", "program": "VASP 6.6.1, with our DFT code for the band gap and the permittivities, and pydefect 0.10.1 for the correction", "known_error": "Seven anion vacancies' levels were 0.2 eV from measured ones on average."}, "notes": ["Charges from +3 to −1 were calculated, in a supercell of 78 atoms whose images lie 9.6 Å apart. There, at one mean-value k-point, away from Γ, VASP relaxed twelve defect structures with PBEsol, and then, with r²SCAN, the best at each charge that the defect held. A relaxation stops, often at its first step in the second functional, once it is predicted to gain under 4 meV more in the first or 8 meV in the second, and that gain is counted. One that runs out of steps may have up to 50 meV left. The size correction (after Kumagai and Oba) uses a static permittivity of 13 to 35 by axis. Of two sites it is on the one that is lowest at a charge of +3, by 0.16 eV in PBEsol. Its other charges were started only there, and on another site its levels may differ.", "The remaining notes are on the crystal's structure and ground state.", "The gap in r²SCAN is typically 20 to 30% too narrow, by our tests."], "caution": "Some of these results are doubtful; see the notes after them.", "values": {"host_band_gap_eV": 4.24, "stable_charges": [3, 2, 1, 0, -1], "transition_levels": [{"charges": "+3/+2", "above_valence_band_eV": 0.77, "below_conduction_band_eV": 3.47}, {"charges": "+2/+1", "above_valence_band_eV": 1.08, "below_conduction_band_eV": 3.16}, {"charges": "+1/0", "above_valence_band_eV": 3.14, "below_conduction_band_eV": 1.1}, {"charges": "0/-1", "above_valence_band_eV": 3.85, "below_conduction_band_eV": 0.39}]}, "structure": {"origin_choice": 2, "cell": {"a": 7.559, "b": 9.624, "c": 19.273}, "sites": [["Ca", "16g", 0.125, 0.125, 0.2876], ["Ca", "16g", 0.125, 0.125, 0.4729], ["Mg", "8a", 0.125, 0.125, 0.125], ["Si", "16e", 0.4682, 0.125, 0.125], ["N", "16f", 0.125, 0.4852, 0.125], ["N", "32h", 0.0884, 0.371, 0.4481]], "relaxed_in": "r²SCAN", "starting_structure": "a guess, made by putting other elements into another crystal's structure, and relaxing or resizing it with learned potentials"}, "ground_state": {"method": "r²SCAN", "program": "our DFT code", "energy_above_hull_meV_per_atom": 0, "magnetic_order": "none"}, "notes_on_the_results": {"notes": ["VASP then ran DD-RSH-CAM on five of the defect's structures and on the perfect cell, with the atoms held. Those are the states that were stable in r²SCAN or might become so, and the hybrid hasn't tested any other charge. The valence-band top is the perfect cell's highest level, moved by r²SCAN's step from its k-point to the true top, and the gap of 4.2 eV is DD-RSH-CAM's by our DFT code. DD-RSH-CAM's share of exact exchange falls from 100% at short range to 21% at long range, which is the inverse of the crystal's electronic permittivity, and is half way between at 0.4 Å.", "As the Fermi level rises through the gap, the defect's charge goes from +3 to +2, then +1, then 0, then −1. (+3/+2) lies 0.77 eV above the valence-band top and 3.47 eV below the conduction-band bottom. (+2/+1) lies 1.08 eV above the valence-band top and 3.16 eV below the conduction-band bottom. (+1/0) lies 3.14 eV above the valence-band top and 1.10 eV below the conduction-band bottom. (0/−1) lies 3.85 eV above the valence-band top and 0.39 eV below the conduction-band bottom.", "Counting from the valence-band top, the study from r²SCAN's energies, in HSE06's gap of 3.6 eV, has (+3/+2) at 0.30 eV; (+2/+1) at 0.67 eV; (+1/0) at 2.66 eV; (0/−1) at 3.44 eV. That puts (+3/+2) 3.34 eV, (+2/+1) 2.98 eV, (+1/0) 0.98 eV and (0/−1) 0.21 eV below HSE06's conduction-band bottom.", "At a charge of +3, its 2 nearest Si (at first 1.79 Å away) move about 0.3 Å outwards. At a charge of +2, with one unpaired electron and 75% of the atoms' spin on five N, its 2 nearest Si (at first 1.79 Å away) move about 0.15 Å outwards. At a charge of +1, its 2 nearest Si (at first 1.79 Å away) move about 0.05 Å outwards. At a charge of 0, with one unpaired electron, its 2 nearest Si (at first 1.79 Å away) move about 0.05 Å outwards. At a charge of −1, its 2 nearest Si (at first 1.79 Å away) move about 0.05 Å outwards.", "In the study in r²SCAN, the last hole at a charge of +3 is bound hardly more deeply, if at all, than one that traps itself in the perfect crystal, which gains perhaps 0.16 eV with its self-interaction avoided. So it may belong or pass to the host, and that charge may not be stable."]}, "run_times": {"this_property": ["Our DFT code, r²SCAN DFPT permittivity and Born charges with their ground state (26 atoms, 32 k-points, further k-points of its own for the field's response): 17 s on 16 vCPUs (AMD EPYC).", "Our DFT code, RPA@r²SCAN dielectric matrix at one q-point with its ground state (26 atoms, 2 k-points, 1,462 empty bands, 150 eV screening cutoff): 52 s on 16 vCPUs (Intel Xeon).", "Our DFT code, DD-RSH-CAM single point (26 atoms, 3×3×3 k-mesh): 61 s on 16 vCPUs (AMD EPYC).", "Our DFT code, DD-RSH-CAM's screened stand-in single point with band energies (26 atoms, 3×3×3 k-mesh, bands at 4 k-points): 2.2 min on 16 vCPUs (AMD EPYC).", "Our DFT code, r²SCAN single point (26 atoms, 32 k-points): 11 s on 4 vCPUs (AMD EPYC).", "Our DFT code, HSE06 single point with band energies (26 atoms, 3×3×3 k-mesh, bands at 4 k-points): 97 s on 16 vCPUs (AMD EPYC).", "Our DFT code, r²SCAN single point with band energies (26 atoms, 63 k-points, bands at 4 k-points): 18 s on 4 vCPUs (AMD EPYC).", "Our DFT code, r²SCAN DFPT Γ-point phonons, permittivity and Born charges with their ground state (26 atoms, 32 k-points, further k-points of its own for the field's response): 43 s on 16 vCPUs (AMD EPYC).", "pydefect, finite-size charge corrections, 17 runs: 2 to 4 s each on 4 vCPUs, summing to 45 s.", "Its runs, timed or not, include those on the perfect crystal, and the semilocal search for the defect's structures."]}}